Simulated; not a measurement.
{"formula": "Cs2In2(Te4O10)(TeO3)2", "space_group": "P-1", "property": "relaxed structure and ground state", "method": {"name": "r²SCAN0", "program": "dft", "in_general": "The crystal is relaxed with density functional theory in a plane-wave PAW code, using r²SCAN0, a hybrid of r²SCAN with a quarter of exact exchange, with spin. DFT starts from a learned potential's guess (PET-MAD or PET-OMat) where that lies near the starting structure, and from the starting structure too where the guess goes far. A few collinear magnetic orders are tried wherever a moment survives, and the relaxation keeps the starting symmetry unless such an order lowers it. All this is at 0 K, for perfectly ordered crystals, without zero-point energy, spin–orbit coupling, a Hubbard U or long-range dispersion forces. Here r²SCAN relaxes each crystal first and searches its magnetic orders. r²SCAN0 then relaxes it again on a coarser k-mesh, and its energy is corrected to the usual mesh by the change that r²SCAN shows between the two. In HSE06, where we tested it, that leaves an error of about 2 meV per atom in an insulator, and up to 20 in a metal. Where both functionals give a crystal no moments and a gap of over 0.15 eV, and r²SCAN shows that the coarser mesh displaces its structure, that is corrected in the same way."}, "notes": ["Its formula, as written here, counts as 2 formula units."], "values": {"volume_Å3_per_atom": 18.25, "density_g_per_cm3": 5.31, "formation_energy_eV_per_atom": -1.353, "band_gap_eV": 5.47, "least_direct_gap_eV": 5.57, "magnetic_order": "none"}, "structure": {"cell": {"a": 5.808, "b": 7.824, "c": 11.295, "alpha": 79.08, "beta": 89.51, "gamma": 70.55}, "sites": [["Cs", "2i", 0.1724, 0.615, 0.3381], ["In", "1a", 0, 0, 0], ["In", "1f", 0.5, 0, 0.5], ["Te", "2i", 0.0678, 0.8292, 0.6519], ["Te", "2i", 0.2156, 0.5177, 0.9207], ["Te", "2i", 0.4857, 0.0221, 0.165], ["O", "2i", 0.1076, 0.4768, 0.0998], ["O", "2i", 0.1702, 0.2202, 0.4285], ["O", "2i", 0.161, 0.7638, 0.9184], ["O", "2i", 0.2197, 0.5835, 0.7355], ["O", "2i", 0.242, 0.1239, 0.9006], ["O", "2i", 0.279, 0.8926, 0.1451], ["O", "2i", 0.2837, 0.8203, 0.5308], ["O", "2i", 0.4162, 0.0738, 0.6737]], "relaxed_in": "r²SCAN0", "starting_structure": "a measured one from the Crystallography Open Database", "before_relaxation": {"space_group": "P-1", "cell": {"a": 5.808, "b": 7.746, "c": 11.288, "alpha": 79.55, "beta": 89.42, "gamma": 69.38}, "sites": [["Cs", "2i", 0.1813, 0.61, 0.3391], ["In", "1a", 0, 0, 0], ["In", "1f", 0.5, 0, 0.5], ["Te", "2i", 0.0766, 0.8259, 0.6523], ["Te", "2i", 0.2215, 0.5085, 0.9205], ["Te", "2i", 0.4861, 0.0241, 0.1659], ["O", "2i", 0.1107, 0.465, 0.1026], ["O", "2i", 0.1648, 0.2218, 0.4293], ["O", "2i", 0.184, 0.7561, 0.9228], ["O", "2i", 0.2338, 0.5731, 0.7342], ["O", "2i", 0.2395, 0.1287, 0.9023], ["O", "2i", 0.2743, 0.8955, 0.1481], ["O", "2i", 0.2936, 0.8137, 0.5306], ["O", "2i", 0.4068, 0.0767, 0.6727]]}}, "measured": ["Measured at 298 K: a = 5.808 Å, b = 7.746 Å, c = 11.288 Å, α = 79.55°, β = 89.42° and γ = 69.38° (Bae et al., Inorganic Chemistry, 2014; COD 4341257). The relaxed volume is 1.7% larger. In the measured cell, the relaxed fractional coordinates put every atom within 0.14 Å of its measured place."], "notes_on_the_results": {"notes": ["Relaxed Cs₂In₂(Te₄O₁₀)(TeO₃)₂ (its formula unit is taken as CsInTe₃O₈): space group P-1, 26 atoms in the primitive cell, 18.25 Å³ per atom, 5.31 g/cm³", "Neighbours: Cs has 11 O at 2.99 to 3.92 Å [1 more O at 4.45 Å]. In1 and In2 have 6 O at 2.14 to 2.16 Å [InO₆ octahedron]. Te1 and Te3 have 3 O at 1.84 to 1.89 Å [TeO₃ trigonal pyramid]. Te2 has 4 O at 1.84 to 2.11 Å. O1 has 2 Te at 1.88 and 2.11 Å (103° apart) and 1 Cs at 3.15 Å. O2 and O7 have 1 Te at 1.84 Å, 1 In at 2.14 to 2.16 Å (Te–O–In 120 to 122°) and 2 Cs (1 at 3.07 to 3.13 and 1 at 3.47 to 3.84 Å). O3 has 1 Te at 1.84 Å and 1 In at 2.15 Å (Te–O–In 148°). O4 has 2 Te at 1.89 and 2.06 Å (120° apart) and 2 Cs at 3.34 and 3.52 Å. O5 and O8 have 1 Te at 1.85 to 1.86 Å, 1 In at 2.15 to 2.16 Å (Te–O–In 120 to 139°) and 1 Cs at 3.46 Å. O6 has 1 Te at 1.85 Å, 1 In at 2.15 Å (Te–O–In 120°) and 1 Cs at 2.99 Å. The shortest Cs–Te distance is 4.12 Å.", "Formation energy: −1.353 eV per atom, from bcc Cs (space group Im-3m), tetragonal In (space group I4/mmm), trigonal Te (space group P3_121) and O₂ molecules.", "Magnetism: no moments.", "r²SCAN had relaxed the crystal to 18.42 Å³ per atom.", "Band gap (r²SCAN0): 5.47 eV, indirect, from a point near k = (0.18, 0.52, 0.43) to a point near k = (0.5, 0.3, 0.22). The least direct gap is 5.57 eV, at a point near k = (0.42, 0.62, 0.56). On this structure r²SCAN's gap is 3.66 eV, and its least direct gap is 3.73 eV. Here k is in the reciprocal axes of the conventional cell."]}, "run_times": {"this_calculation": ["The learned potential PET-MAD, first guess at the structure, which DFT may not use (26 atoms): 19 s on 4 vCPUs (Intel Xeon).", "r²SCAN single point, 3 runs (26 atoms): from 10 s (24 k-points, spin-polarised) to 16 s (100 k-points) on 16 vCPUs (AMD EPYC), summing to 40 s.", "r²SCAN single point (26 atoms, 8 k-points): 8 s on 4 vCPUs (AMD EPYC).", "r²SCAN relaxation (26 atoms, 24 k-points, 7 steps): 12 s on 16 vCPUs (AMD EPYC).", "r²SCAN0 relaxation (26 atoms, 8 k-points, 7 steps): 1.7 min on 16 vCPUs (Intel Xeon).", "r²SCAN single point with band energies, 3 runs (26 atoms, 24 k-points): from 7 s (bands at 15 k-points) to 21 s (bands at 53 k-points) on 16 vCPUs, summing to 48 s.", "r²SCAN0 single point with band energies (26 atoms, 18 k-points, bands at 3 k-points): 56 s on 16 vCPUs (Intel Xeon).", "Together these used 70 vCPU-minutes."]}}